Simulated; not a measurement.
{"film": "amorphous In–Si oxide (In:Si = 14:1)", "defect": "one added H", "series": "Added H atoms in amorphous In–Si oxide (In:Si = 14:1), from site to site", "method": "Plane-wave PAW DFT in our DFT code, at the one k-point (¼, ¼, ¼) and at the film's own fixed lattice. r²SCAN found the structures, with the middle of a smooth cutoff at 330 eV in the searches and then at 540 eV. HSE06, DD-PBE0 and HISS are single points at those structures, at 510 eV. DD-PBE0 has 1/ε∞ = 0.252 of exact exchange, by the film's calculated ε∞, and HISS is a double range-separated hybrid. An even number of electrons was relaxed without spin, and then tested for a lower magnetic state in r²SCAN, but in the hybrids only at saddles with a narrow gap. \"HSE06, relaxed\" is no single point, but has each structure converged again in HSE06. At each charge DFT relaxed starting structures about the site, and for a full shell that stayed there a learned potential proposed more. The lowest form at the site was taken, which needn't be the lowest in the cell. Where hops were searched, it then settled, step by step, into any lower minimum that it reaches with its electrons kept, either over less than 0.2 eV or, if that minimum is no hop away, by a way no higher than its lowest hop. Values are for the settled form unless they say otherwise. H was searched throughout one sphere, of radius 3.5 Å about an O, so its forms lie at different places. At +1 it's a hydroxyl. At −1 it was searched as H⁻ on metal, and separately as a hydroxyl beside two electrons that metals trap within 4.2 Å of the H, and a level takes the lower of those in each method unless it says otherwise. That second search mostly began by drawing two metals together as the O between them made way, or by making room for a lone pair on any Sn, Sb or Ge. It had no learned potential, hops or settling, so how fast its form arises is unknown, and charge 0 wasn't started from it. A formation energy has the Fermi level at the conduction edge, counts O from ½O₂ and H from ½H₂ at rest, and has Kumagai and Oba's correction for a charge's images. A level (q/q′) is the Fermi level at which those charges tie. Levels are counted from the same method's conduction edge in the perfect cell, with its atoms at rest, so a negative one is in the gap and a positive one in the band. That edge is at Γ, from a 2×2×2 mesh. Electrons that spread over more than a quarter of the atoms are the band's, and give no value. Atoms' shares and charges, lengths and harmonic wavenumbers are r²SCAN's. A free energy adds the ideal gas and three modes for each atom that comes or goes, and no other change in the film's vibrations or edges. To see whether the glass itself had relaxed, each full shell's form was undone, with any missing O put back in the best of up to 25 holes. A form one hop away wasn't, and may include such a gain. It's the end of one of the lowest few hops, and others may end lower. A metal counts as bonded to O and to H within 2.65 and 2.45 Å for In and 2.15 and 1.95 Å for Si. A bond to O is broken or made if it passes that by 0.15 Å on both sides. Coordinates are in Å from the O, the vacant site, the H or the middle of two H.", "film's_making": "The film is modelled by 6 cubic and periodic cells of 152 atoms, with no surface and no hydrogen of their own. They're fully oxidised (In at +3, Si at +4), so no cation dopes them, and they have no carriers. A learned potential cooled each from a melt, at 30 K/ps from 1,900 to 700 K, at no pressure. Its cations began mixed at random, and cells so small can't show whether they would separate. 1 more of this film's cells was dropped for beginning to crystallise. r²SCAN relaxed the cells to zero pressure, though a cube keeps a shear stress, mostly of 1 to 2 GPa, and aged them: it put a vacancy (neutral, and +2) or a proton at each O, or a hydride beside each metal atom, relaxed, undid that and relaxed again, and kept forms that were over 0.04 eV lower with no O–O or metal–metal bond. A wider search can still find lower ones. A sputtered or ALD film isn't made so, and its structure may differ.", "known_errors": "A random sample of defects was repeated, across some tens of amorphous oxides of In or Sn with various other cations. At the same structures, 34 r²SCAN levels differed in VASP by 0.03 eV, and 70 formation energies by 0.05 (root mean squares; 2 and 4% of the gap). From each method's conduction edge, 136 levels lay on average 0.53 eV higher in r²SCAN than in the RPA with G₀W₀'s edge, and 0.38 higher in HSE06 (20 and 14% of G₀W₀'s gap). DD-PBE0's and HISS's differed from the RPA's by 2 and 4% of it (root mean squares), though their gaps are 19 and 23% wider. None of those was a one-electron level, or that of a hydroxyl's own search. At 16 sites in ten oxides with other cations than In, Ga and Zn, about 50% more starts were added to r²SCAN's search for a hydroxyl at −1. Fourteen kept their energy within 0.05 eV. One came out 0.09 eV higher, and one 0.74 lower, which lowers its level by about a third of r²SCAN's gap. The following tests are of the same methods in amorphous In–Ga–Zn oxides. At 34 sites r²SCAN's search was repeated with twice the effort and another seed. Of their 60 forms, 49 kept their energy within 0.05 eV. Seven came out lower, by up to 0.4 eV (about 30% of r²SCAN's gap), and four higher, by up to 0.75. Forms in five compositions were relaxed again in cells eight times as large, in r²SCAN at the lower cutoff and with no new search. Some bare vacancies then gave their electrons to the band, and fell by 0.4 to 1.5 eV (30% of r²SCAN's gap or more), so the small cell can hold forms that a film wouldn't. They were all three neutral ones whose filled level lay within 0.3 eV of the conduction edge, three of 13 from there to 0.7, and seven of nine at +1 within 0.6, but none of 13 deeper forms. With electrons kept at the defect, 39 levels moved by 0.05 eV (root mean square; 4% of that gap), and 81 formation energies by 0.06, but 20 others, in which more than five atoms move over 0.5 Å, by 0.18 (15%). Those tests were made before the hydroxyl was searched at −1. With about twice the starts its energy stayed within 0.05 eV at 17 of 24 sites, fell at six, by up to 0.3 eV (about 25% of r²SCAN's gap), and rose at one, by 0.4. A site then also starts from the whole cell's other minima, which lowered about one in eight, by a median of 0.3 eV and up to 1.2. Others may be missed by as much. In cells eight times as large, 20 forms with two electrons trapped beside one H were relaxed again too. Five of the nine whose filled level lay over r²SCAN's conduction edge or within 0.3 eV of it gave them to the band, but none of 11 deeper ones. With their electrons kept, their levels moved by 0.05 eV (root mean square; 3% of r²SCAN's gap). With the hydroxyl, 13 r²SCAN levels differed in VASP by 0.02 eV (2% of the gap), and 11 lay on average 0.57 eV over the RPA's, HSE06's 0.36 over, DD-PBE0's 0.04 under and HISS's 0.06 over (19, 12, 1 and 2% of G₀W₀'s gap). The correction for images puts its whole charge at the H, which by a model of two point charges lowers its level by about 0.02 eV.", "lab_check": "Nothing that this method gives for defects in this film has been checked against measurements. Against six measured amorphous oxides with Sn or Mg, HSE06's gaps were on average 31% too narrow, and HISS's and DD-PBE0's 12 and 15% off (root mean squares). What follows is of the same method in oxides of In, Ga and Zn alone. We found no measured thermodynamic level or formation energy of this defect in an amorphous film, so those and their trends with composition are unchecked. r²SCAN and HSE06 make H a shallow donor in crystalline ZnO, In₂O₃ and β-Ga₂O₃, as H or muonium is observed to be, while DD-PBE0 and HISS put its (+1/−1) level 0.3 eV under β-Ga₂O₃'s conduction edge. In dense amorphous InGaZnO₄ each method makes the lowest H⁺ stabler than the lowest H⁻ up to the conduction edge, in all eight cells, and in HSE06 no neutral atom was stable at any of 58 sites, as measured carriers and muons imply. A hydroxyl beside two trapped electrons, which was searched after that check, is stabler than the cell's lowest H⁺ at the edge in one of them in DD-PBE0 and HISS, and in none in r²SCAN or HSE06. With no bar set, H⁻'s filled level there (at the 50 or so sites where it stood out from the valence band) was on average 27% shallower in HSE06 than a measured state that grows with H but may be OH's, and 3 to 6% deeper in HISS and DD-PBE0. Five of hydrogen's harmonic wavenumbers in crystalline ZnO and In₂O₃ were 5.3% from measured ones in r²SCAN (root mean square, with the stretches' anharmonicity taken out), which just misses our bar of 5%. HSE06's gap of amorphous InGaZnO₄ is 21% under measured ones, and DD-PBE0's and HISS's are 8 to 9% over.", "cell": {"atoms": "In56 Si4 O92", "side_Å": 12.58, "film's_density_g/cm³": 6.66}, "site": "cell 4, site 119, an O that was chosen at random, apart from its cell's others", "cell's_gap_eV": {"r²SCAN": 1.28, "HSE06": 2.23, "DD-PBE0": 2.94, "HISS": 3.17, "HSE06, relaxed": 2.29}, "calculated_static_permittivity_in_the_correction": 15.2, "charges": [{"charge": "+1", "starting_structures": "56, of which 9 went to another place or bonding", "hydrogen_is": "a hydroxyl", "hydrogen": [{"nearest_O_Å": 1.016, "next_O_Å": 1.54, "between_those_O_Å": 2.5, "nearest_O's_metals": "In at 2.14 Å (6 O), In at 2.15 Å (6 O), In at 2.21 Å (6 O)", "Bader_charge_e": 0.63}], "from_the_chosen_site_Å": 2.67, "film's_change": {"furthest_move": "In by 1.36 Å", "move_over_0.5_Å": "1 In and 1 O", "bonds_broken": "2 In–O", "bonds_made": "4 In–O"}, "atoms_within_3.5_Å_xyz": "H 0.00 0.00 0.00; O 0.05 -0.24 0.99; O -0.20 0.93 -1.21; In 2.17 0.01 1.27; In -1.99 0.45 1.49; O 2.29 -0.48 -1.07; O -0.54 -2.56 -0.57; In 0.11 2.69 -0.18; In -0.06 -2.33 1.45; O 1.39 2.02 1.49; In 1.11 0.16 -2.70; O -2.96 0.44 -0.38; O -1.34 2.47 1.33; In -2.49 -1.77 -0.85; O -2.30 -1.66 1.43; In -2.00 1.27 -2.24; O 2.13 -2.19 1.21", "H's_wavenumbers_cm⁻¹": [2737, 1255, 986], "formation_energy_eV": {"r²SCAN": -1.43, "HSE06": -1.29, "DD-PBE0": -0.98, "HISS": -0.84, "HSE06, relaxed": -1.25}, "of_which_the_images'_correction_in_r²SCAN_eV": 0.09, "to_add_for_a_free_energy_eV": {"for its H, against 0.05 bar of H₂": {"100 °C": 0.43}}}, {"charge": "0", "searched_without": "any start from the hydroxyl beside trapped electrons, which with one electron may be a form too, and the lowest", "starting_structures": "2, of which 2 gave electrons to the conduction band", "no_form": "r²SCAN found none here, and the hybrids weren't tried."}, {"charge": "−1", "searched_as": "H⁻ on metal", "starting_structures": "45, of which 4 went to another place or bonding and 16 gave electrons to the conduction band", "hydrogen_is": "H on metal", "hydrogen": [{"nearest_O_Å": 2.292, "its_metals": "In at 1.90 Å (5 O), In at 2.03 Å (6 O), In at 2.20 Å (5 O)", "Bader_charge_e": -0.48}], "from_the_chosen_site_Å": 3.14, "film's_change": {"furthest_move": "O by 0.82 Å", "move_over_0.5_Å": "1 O", "bonds_broken": "1 In–O", "bonds_made": "2 In–O"}, "atoms_within_3.5_Å_xyz": "H 0.00 0.00 0.00; In -1.80 0.23 0.58; In 0.66 1.35 -1.36; In 1.18 0.58 1.77; O 0.80 -0.83 -1.98; O -0.60 -0.39 2.32; O 2.19 1.14 0.05; O -1.09 2.22 0.22; O 1.89 -1.53 1.15; O -2.16 -1.55 -0.45; In 0.03 -2.43 1.67; In 2.22 -1.98 -0.89; O 0.29 -3.12 -0.40; In -0.89 -2.28 -2.00; O -1.10 1.70 -2.54", "H's_wavenumbers_cm⁻¹": [1423, 973, 835], "highest_filled_Kohn–Sham_level_with_over_8%_on_H,_where_near_or_over_the_valence_edge_eV": {"r²SCAN": -0.56, "HSE06": -1.26, "DD-PBE0": -1.96, "HISS": -2.02, "HSE06, relaxed": -1.3}, "formation_energy_eV": {"r²SCAN": 2.14, "HSE06": 2.15, "DD-PBE0": 1.83, "HISS": 1.94, "HSE06, relaxed": 2.11}, "of_which_the_images'_correction_in_r²SCAN_eV": 0.07, "a_lower_form_one_hop_away": {"hop": "H moves among the metals", "barrier_in_r²SCAN_eV": 0.83, "formation_energy_eV": {"r²SCAN": 2.07, "HSE06": 1.92, "DD-PBE0": 1.61, "HISS": 1.52, "HSE06, relaxed": 1.89}}, "to_add_for_a_free_energy_eV": {"for its H, against 0.05 bar of H₂": {"100 °C": 0.32, "250 °C": 0.44}}}, {"charge": "−1", "searched_as": "a hydroxyl beside two trapped electrons", "starting_structures": "94, of which 68 gave electrons to the conduction band, 5 trapped their charge elsewhere in the film and 5 went to another place or bonding", "hydrogen_is": "a hydroxyl", "hydrogen": [{"nearest_O_Å": 0.998, "next_O_Å": 1.7, "between_those_O_Å": 2.7, "nearest_O's_metals": "In at 2.26 Å (6 O), In at 2.28 Å (5 O), In at 2.44 Å (6 O)", "Bader_charge_e": 0.6}], "trapped_electrons": {"of_the_highest_filled_level": "In with 4 O has 17% (and gains 0.45 e), In with 5 O has 17% (and gains 0.50 e)", "closest_of_those_metals": "In–In at 2.76 Å, against 3.41 in the perfect film"}, "from_the_chosen_site_Å": 2.98, "film's_change": {"furthest_move": "O by 1.76 Å", "move_over_0.5_Å": "3 O and 1 In", "bonds_broken": "4 In–O", "bonds_made": "6 In–O"}, "atoms_within_3.5_Å_xyz": "H 0.00 0.00 0.00; O -0.91 0.32 0.25; O 1.54 -0.47 -0.55; In 0.65 0.47 -2.27; In -1.39 -1.60 1.35; In -0.14 2.59 0.71; O -0.59 -2.70 -0.31; O 0.75 -1.85 2.00; O 0.66 2.58 -1.34; O 1.03 1.66 2.29; In -2.69 1.12 -0.93; In 1.65 -2.57 0.10; O -0.63 -1.57 -2.76; In 1.77 -0.25 2.73; O -1.57 1.29 -2.67", "H's_wavenumbers_cm⁻¹": [3030, 1186, 937], "trapped_electrons'_Kohn–Sham_level_eV": {"r²SCAN": 0.15, "HSE06": -0.24, "DD-PBE0": -0.88, "HISS": -0.6, "HSE06, relaxed": -0.59}, "formation_energy_eV": {"r²SCAN": 1.89, "HSE06": 1.73, "DD-PBE0": 1.44, "HISS": 1.57, "HSE06, relaxed": 1.68}, "of_which_the_images'_correction_in_r²SCAN_eV": 0.06, "to_add_for_a_free_energy_eV": {"for its H, against 0.05 bar of H₂": {"100 °C": 0.44}}, "relaxed_at_+1,_in_r²SCAN_at_the_lower_cutoff": {"over_the_form_given_at_+1_eV": 0.8, "film's_furthest_atom_from_its_first_place_Å": 0.7}}], "level_(+1/−1)_from_the_conduction_edge_eV": {"r²SCAN": 1.66, "HSE06": 1.51, "DD-PBE0": 1.21, "HISS": 1.2, "HSE06, relaxed": 1.47}, "that_level_with_each_form_at_−1_eV": {"searched as H⁻ on metal": {"r²SCAN": 1.78, "HSE06": 1.72, "DD-PBE0": 1.41, "HISS": 1.39, "HSE06, relaxed": 1.68}, "searched as a hydroxyl beside two trapped electrons": {"r²SCAN": 1.66, "HSE06": 1.51, "DD-PBE0": 1.21, "HISS": 1.2, "HSE06, relaxed": 1.47}}, "that_level_with_the_lower_forms_one_hop_away_eV": {"r²SCAN": 1.66, "HSE06": 1.51, "DD-PBE0": 1.21, "HISS": 1.18, "HSE06, relaxed": 1.47}, "stable_charge_at_the_conduction_edge,_before_any_hop": {"r²SCAN": "+1", "HSE06": "+1", "DD-PBE0": "+1", "HISS": "+1", "HSE06, relaxed": "+1"}, "those_methods_agree_on_it": true, "notes": ["At charge +1, the film doesn't go back once the defect is undone, but in r²SCAN stays 0.13 eV over where it began.", "In the second form at −1, in r²SCAN and HSE06, the highest filled level lies over the conduction edge or within 0.3 eV of it, so in a larger cell the band may take its electrons.", "In the second form at −1, the search's lowest form didn't keep its electrons at the full cutoff, so this is the next that did, which lay 0.08 eV higher in the search."], "note_on_the_runs": "A run of rough relaxations has up to four, with the time of all and the steps of the longest.", "run_times": ["rough r²SCAN relaxations of a search, in our DFT code, 60 runs (152 to 153 atoms): 68 to 2,203 s each on 4 vCPUs (AMD EPYC, Intel Xeon).", "relaxations with a learned potential, and not DFT, 2 runs (153 atoms): 6 to 7 s each on one shared H100.", "r²SCAN relaxation and single point, in our DFT code, 7 runs (152 to 153 atoms): 127 to 583 s each on 8 vCPUs (AMD EPYC, Intel Xeon).", "single points in HSE06, DD-PBE0, HISS, with the search for lower states, in our DFT code, 4 runs (152 to 153 atoms): 36 to 51 s each on one H100.", "HSE06 relaxation and single point, in our DFT code, 4 runs (152 to 153 atoms): 23 to 26 s each on one H100.", "r²SCAN force constants by finite differences, in our DFT code, 3 runs (153 atoms): 277 to 638 s each on 8 vCPUs (Intel Xeon).", "the molecule H₂ in each method, in our DFT code (2 atoms): 55 s on one H200.", "single points in r²SCAN, HSE06, DD-PBE0, HISS, with the search for lower states, in our DFT code (152 atoms): 101 s on one H100.", "single points in HSE06, with the search for lower states, in our DFT code (152 atoms): 33 s on one H100."]}